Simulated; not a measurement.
{"material": "GdB₂ on 4H-SiC(0001)", "family": "contacts to silicon carbide", "design": {"semiconductor": "4H-SiC", "face": "(0001)", "contact": "GdB2"}, "name": "GdB₂ on 4H-SiC(0001)", "semiconductor": "4H-SiC", "semiconductor_face": "(0001)", "contact": "GdB2", "contact_structure": "relaxed from COD 1510702", "contact_space_group": "P6/mmm", "spin": "none, so any magnetic order is left out", "terminating_element": null, "segregated_element": null, "method": "Periodic cells of alternating semiconductor and contact, each with two interfaces and its own orientation of the contact, which takes the strain. The learned potential PET-MAD chose each cell's endings and arrangement. Our DFT code then relaxed all but the semiconductor's middle in r²SCAN (PAW, 480 eV). A barrier joins r²SCAN's Fermi level to the bulk's HSE06 band edges through the electrostatic potential in that middle, with spin–orbit coupling in the valence edge. It is the named face's, and the interface energy is the mean of that face's and the opposite one's. The interface energy is against the bulk semiconductor and the strained contact, whose strain energy is the learned potential's, at the chemical potentials given, which are in the middle of any range that is left free, and against the pure element for any added atoms. That with no reservoir has each cell at the potentials that favour it least, of those that the two crystals allow. A relaxation has settled once its forces are under 0.12 eV/Å and the next step promises under 0.03 eV, or once they are under 0.35 eV/Å and two steps have gained under 0.03 eV.", "check_against_measurements": {"summary": "This method failed its comparison with measurements on such contacts. Against 8 published barriers of cleanly laid or reacted contacts on bare 6H-SiC, it was 0.39 eV off (root mean square), and 0.18 eV too high on average. Seven more, on oxygen-covered 3C-SiC, were 0.71 eV too low. Over all 15, the difference between two contacts was 0.51 eV off, which is worse than the 0.41 eV of predicting none, and had the right sign in only 12 of 23 pairs that differ by 0.2 eV or more. Most compounds, and interface energies, are unchecked. The calculated gaps are 0.11 to 0.14 eV under the measured ones in Hara's thesis (Kyoto University). So these values are this method's, and aren't known to be a real contact's.", "properties": {}}, "known_limit": "Where our DFT code holds a lanthanide's 4f shell in the core, it uses pslibrary's PAW files with an added f projector. That projector was set by agreement with VASP, so a repeat in VASP isn't wholly independent.", "notes": ["on this polar face the barrier is rough, as the potential's slope in the semiconductor's middle is followed in a straight line to the face", "the 4f electrons of Gd are held in the core, as for a trivalent atom", "every interface is clean and at 0 K; the search lets the outer 3 to 4 Å of each crystal mix, which for a reactive metal can take up most or all of the contact, as that may be only 11 Å thick", "the search is short and can miss the lowest arrangement, and the barriers have no image lowering or band bending", "the k-mesh is shifted to leave out the zone's centre, so states at a band's very edge aren't sampled; a negative barrier means that the Fermi level lies in the band, and its size is rough", "VASP supplied the band edges' small steps from the k-mesh to the true extrema, and the spin–orbit shift", "the learned potential was given Y in place of Gd", "the search could add or remove outer atoms, so the element that meets the contact needn't be the one that usually ends this face"], "electron_barrier_eV": 1.4, "hole_barrier_eV": 1.74, "hse06_band_gap_eV": 3.14, "interface_energy_J_per_m2": 1.49, "interface_energy_with_no_reservoir_J_per_m2": 1.96, "values_are": "means over the cells", "cells_without_a_result": 0, "barrier_standard_error_eV": 0.21, "barrier_standard_error_is": "from these cells' scatter", "chemical_potentials_against_the_elements_eV": {"Si": -0.36, "C": -0.36, "Gd": -0.86, "B": -0.43}, "cells": [{"contact_face": "(10-10)", "contact_strains_percent": [3.7, -3.3], "area_angstrom2": 65.5, "formula": "C73B43Gd26Si72", "electron_barrier_eV": 1.22, "hole_barrier_eV": 1.92, "interface_energy_J_per_m2": 1.44, "rough_electron_barrier_at_the_opposite_face_eV": 1.94, "k_mesh": [6, 2, 1], "largest_force_eV_per_angstrom": 0.103, "relaxation_settled": true, "thickest_mixed_layer_angstrom": 0.3, "contact_atoms": 69, "contact_atoms_over_3.6_angstrom_from_the_semiconductors": 52, "structure_from_the_learned_potential": {"lattice_angstrom": [[0.0, 5.327, 0.0], [-12.303, 0.0, 0.0], [-1.781, 0.696, 37.231]], "species": ["Gd", "Gd", "Gd", "Gd", "Gd", "B", "B", "B", "B", "B", "B", "B", "B", "B", "B", "Gd", "Gd", "Gd", "Gd", "Gd", "Gd", "C", "C", "C", "C", "C", "C", "C", "C", "Si", "Si", "Si", "Si", "Si", "Si", "Si", "Si", "C", "C", "C", "C", "C", "C", "C", "C", "Si", "Si", "Si", "Si", "Si", "Si", "Si", "Si", "C", "C", "C", "C", "C", "C", "C", "C", "Si", "Si", "Si", "Si", "Si", "Si", "Si", "Si", "C", "C", "C", "C", "C", "C", "C", "C", "Si", "Si", "Si", "Si", "Si", "Si", "Si", "Si", "C", "C", "C", "C", "C", "C", "C", "C", "Si", "Si", "Si", "Si", "Si", "Si", "Si", "Si", "C", "C", "C", "C", "C", "C", "C", "C", "Si", "Si", "Si", "Si", "Si", "Si", "Si", "Si", "C", "C", "C", "C", "C", "C", "C", "C", "Si", "Si", "Si", "Si", "Si", "Si", "Si", "Si", "C", "C", "C", "C", "C", "C", "C", "C", "Si", "Si", "Si", "Si", "Si", "Si", "Si", "Si", "C", "C", "C", "C", "C", "C", "C", "C", "Si", "Si", "Si", "Si", "Si", "Si", "Si", "Si", "B", "B", "C", "B", "Gd", "Gd", "Gd", "Gd", "Gd", "B", "B", "B", "B", "B", "B", "B", "B", "B", "B", "Gd", "Gd", "Gd", "Gd", "Gd", "B", "B", "B", "B", "B", "B", "B", "B", "B", "B", "Gd", "Gd", "Gd", "Gd", "Gd", "B", "B", "B", "B", "B", "B", "B", "B", "B", "B"], "cartesian_positions_angstrom": [[-5.183, 2.384, -15.634], [-2.747, 4.598, -15.621], [-7.625, 0.154, -15.618], [-0.278, 1.364, -15.553], [-10.087, 3.345, -15.56], [-0.292, 3.986, -14.81], [-10.085, 0.706, -14.804], [-2.782, 1.918, -14.72], [-7.594, 2.823, -14.714], [-5.19, 5.05, -14.657], [-11.344, 4.991, -14.042], [-1.585, 2.977, -13.986], [-8.806, 1.748, -13.943], [-3.971, 0.825, -13.905], [-6.377, 3.929, -13.895], [-6.33, 1.211, -12.532], [-3.936, 3.698, -12.533], [-8.531, 3.781, -12.375], [-1.823, 0.925, -12.358], [-10.44, 1.005, -12.212], [-12.288, 3.596, -12.211], [-0.015, 5.31, -10.455], [-1.566, 2.624, -10.444], [-3.098, 5.3, -10.438], [-10.745, 2.664, -10.43], [-4.651, 2.68, -10.416], [-7.66, 2.688, -10.402], [-9.2, 5.325, -10.396], [-6.156, 0.049, -10.372], [-3.139, 1.766, -9.811], [-1.595, 4.407, -9.792], [-4.65, 4.466, -9.78], [-0.023, 1.744, -9.783], [-10.736, 4.429, -9.768], [-9.163, 1.79, -9.757], [-7.639, 4.476, -9.738], [-6.143, 1.817, -9.732], [-3.081, 1.765, -7.895], [-1.538, 4.428, -7.896], [-12.303, 1.769, -7.893], [-10.77, 4.438, -7.883], [-4.615, 4.439, -7.868], [-9.226, 1.778, -7.87], [-7.689, 4.443, -7.848], [-6.153, 1.785, -7.839], [-1.546, 0.88, -7.265], [-3.081, 3.542, -7.258], [-12.308, 3.546, -7.258], [-10.765, 0.886, -7.252], [-4.613, 0.885, -7.24], [-9.226, 3.554, -7.24], [-6.147, 3.557, -7.225], [-7.686, 0.892, -7.227], [-12.304, 3.548, -5.36], [-1.538, 0.885, -5.362], [-9.229, 3.552, -5.347], [-10.766, 0.886, -5.356], [-6.151, 3.555, -5.335], [-7.691, 0.89, -5.338], [-3.074, 3.548, -5.356], [-4.611, 0.887, -5.344], [-10.768, 4.438, -4.728], [-12.305, 1.773, -4.732], [-7.69, 4.44, -4.722], [-9.23, 1.776, -4.724], [-4.61, 4.439, -4.725], [-6.149, 1.776, -4.723], [-1.538, 4.437, -4.732], [-3.074, 1.774, -4.729], [-10.765, 4.44, -2.836], [-12.303, 1.776, -2.836], [-7.69, 4.44, -2.836], [-9.227, 1.776, -2.836], [-4.614, 4.44, -2.836], [-6.152, 1.776, -2.836], [-1.538, 4.44, -2.836], [-3.076, 1.776, -2.836], [-9.227, 5.327, -2.205], [-10.765, 2.664, -2.205], [-6.152, 5.327, -2.205], [-7.69, 2.664, -2.205], [-3.076, 5.327, -2.205], [-4.614, 2.664, -2.205], [0.0, 0.0, -2.205], [-1.538, 2.664, -2.205], [-9.227, 5.327, -0.312], [-10.765, 2.664, -0.312], [-6.152, 5.327, -0.312], [-7.69, 2.664, -0.312], [-3.076, 5.327, -0.312], [-4.614, 2.664, -0.312], [0.0, 0.0, -0.312], [-1.538, 2.664, -0.312], [-10.765, 4.44, 0.312], [-12.303, 1.776, 0.312], [-7.69, 4.44, 0.312], [-9.227, 1.776, 0.312], [-4.614, 4.44, 0.312], [-6.152, 1.776, 0.312], [-1.538, 4.44, 0.312], [-3.076, 1.776, 0.312], [-10.765, 4.44, 2.199], [-12.303, 1.776, 2.199], [-7.69, 4.44, 2.199], [-9.227, 1.776, 2.199], [-4.614, 4.44, 2.199], [-6.152, 1.776, 2.199], [-1.538, 4.44, 2.199], [-3.076, 1.776, 2.199], [-12.303, 3.552, 2.83], [-1.538, 0.888, 2.83], [-9.227, 3.552, 2.83], [-10.765, 0.888, 2.83], [-6.152, 3.552, 2.83], [-7.69, 0.888, 2.83], [-3.076, 3.552, 2.83], [-4.614, 0.888, 2.83], [-12.31, 3.561, 4.718], [-1.549, 0.887, 4.715], [-9.216, 3.551, 4.73], [-10.76, 0.901, 4.713], [-6.151, 3.544, 4.753], [-7.679, 0.871, 4.734], [-3.082, 3.559, 4.738], [-4.616, 0.893, 4.742], [-10.762, 4.454, 5.311], [-12.317, 1.777, 5.306], [-7.682, 4.427, 5.385], [-9.204, 1.769, 5.335], [-4.618, 4.451, 5.37], [-6.16, 1.764, 5.381], [-1.546, 4.446, 5.35], [-3.074, 1.781, 5.35], [-0.02, 1.774, 7.175], [-10.766, 4.459, 7.182], [-9.194, 1.756, 7.224], [-3.06, 1.792, 7.25], [-1.545, 4.456, 7.259], [-4.614, 4.461, 7.28], [-6.17, 1.754, 7.3], [-7.686, 4.415, 7.314], [-10.764, 2.656, 7.689], [-4.618, 2.665, 7.844], [-12.298, 0.015, 7.826], [-9.237, 5.315, 7.868], [-1.515, 2.682, 7.868], [-3.072, 0.035, 7.911], [-7.694, 2.643, 7.968], [-6.159, 5.309, 7.972], [-10.779, 2.632, 9.483], [-4.613, 2.673, 9.682], [-12.278, 0.02, 9.745], [-9.297, 5.302, 9.797], [-1.464, 2.722, 9.809], [-3.054, 0.092, 9.865], [-6.17, 5.281, 9.939], [-7.729, 2.639, 9.981], [-10.811, 4.273, 10.244], [-9.399, 1.786, 10.356], [-12.169, 1.794, 10.351], [-4.529, 4.372, 10.404], [-3.073, 1.974, 10.416], [-1.492, 4.521, 10.444], [-6.045, 1.769, 10.56], [-7.809, 4.482, 10.599], [-10.698, 2.511, 12.084], [-3.827, 2.919, 12.407], [-8.138, 4.725, 12.415], [-5.328, 1.933, 12.496], [-3.015, 0.346, 12.73], [-8.084, 2.126, 12.877], [-0.925, 2.932, 12.878], [-10.57, 5.217, 12.885], [-5.84, 4.54, 12.934], [-10.658, 2.539, 13.881], [-8.192, 4.716, 13.994], [-3.342, 3.464, 14.08], [-5.683, 1.559, 14.134], [-0.82, 0.352, 14.152], [-11.909, 1.411, 14.869], [-9.418, 3.622, 14.873], [-2.009, 4.55, 14.914], [-6.952, 0.48, 14.972], [-4.509, 2.555, 15.083], [-4.48, 5.201, 15.881], [-2.056, 1.938, 15.852], [-9.436, 0.967, 15.826], [-6.955, 3.102, 15.884], [-11.875, 4.092, 15.828], [-4.5, 2.538, 16.892], [-2.03, 4.609, 16.848], [-9.428, 3.599, 16.797], [-6.972, 0.429, 16.837], [-11.883, 1.447, 16.827], [-5.738, 1.48, 17.796], [-3.265, 3.585, 17.797], [-10.659, 2.52, 17.743], [-8.202, 4.672, 17.75], [-0.806, 0.372, 17.757], [-5.732, 4.151, 18.73], [-3.266, 0.941, 18.747], [-10.659, 5.174, 18.719], [-8.2, 2.0, 18.715], [-0.809, 3.042, 18.739], [-5.747, 1.477, 19.684], [-3.281, 3.603, 19.684], [-10.641, 2.508, 19.669], [-8.196, 4.658, 19.672], [-0.807, 0.377, 19.676], [-6.973, 0.408, 20.582], [-4.517, 2.563, 20.591], [-11.874, 1.424, 20.6], [-9.418, 3.563, 20.585], [-2.054, 4.669, 20.6]]}, "structure_relaxed_in_r2scan": {"lattice_angstrom": [[0.0, 5.327, 0.0], [-12.303, 0.0, 0.0], [-1.813, 0.65, 37.306]], "species": ["Gd", "Gd", "Gd", "Gd", "Gd", "B", "B", "B", "B", "B", "B", "B", "B", "B", "B", "Gd", "Gd", "Gd", "Gd", "Gd", "Gd", "C", "C", "C", "C", "C", "C", "C", "C", "Si", "Si", "Si", "Si", "Si", "Si", "Si", "Si", "C", "C", "C", "C", "C", "C", "C", "C", "Si", "Si", "Si", "Si", "Si", "Si", "Si", "Si", "C", "C", "C", "C", "C", "C", "C", "C", "Si", "Si", "Si", "Si", "Si", "Si", "Si", "Si", "C", "C", "C", "C", "C", "C", "C", "C", "Si", "Si", "Si", "Si", "Si", "Si", "Si", "Si", "C", "C", "C", "C", "C", "C", "C", "C", "Si", "Si", "Si", "Si", "Si", "Si", "Si", "Si", "C", "C", "C", "C", "C", "C", "C", "C", "Si", "Si", "Si", "Si", "Si", "Si", "Si", "Si", "C", "C", "C", "C", "C", "C", "C", "C", "Si", "Si", "Si", "Si", "Si", "Si", "Si", "Si", "C", "C", "C", "C", "C", "C", "C", "C", "Si", "Si", "Si", "Si", "Si", "Si", "Si", "Si", "C", "C", "C", "C", "C", "C", "C", "C", "Si", "Si", "Si", "Si", "Si", "Si", "Si", "Si", "B", "B", "C", "B", "Gd", "Gd", "Gd", "Gd", "Gd", "B", "B", "B", "B", "B", "B", "B", "B", "B", "B", "Gd", "Gd", "Gd", "Gd", "Gd", "B", "B", "B", "B", "B", "B", "B", "B", "B", "B", "Gd", "Gd", "Gd", "Gd", "Gd", "B", "B", "B", "B", "B", "B", "B", "B", "B", "B"], "cartesian_positions_angstrom": [[-5.148, 2.425, -15.684], [-2.719, 4.614, -15.677], [-7.598, 0.221, -15.661], [-0.249, 1.375, -15.617], [-10.074, 3.423, -15.602], [-0.272, 4.018, -14.861], [-10.055, 0.768, -14.864], [-2.735, 1.925, -14.768], [-7.576, 2.908, -14.814], [-5.152, 5.09, -14.72], [-11.319, 5.057, -14.102], [-1.55, 3.001, -14.065], [-8.78, 1.824, -14.032], [-3.956, 0.869, -13.983], [-6.331, 3.982, -13.986], [-6.26, 1.264, -12.526], [-3.898, 3.723, -12.532], [-8.419, 3.848, -12.415], [-1.782, 0.943, -12.364], [-10.353, 1.051, -12.232], [-12.216, 3.632, -12.236], [-0.025, 5.315, -10.447], [-1.574, 2.619, -10.442], [-3.112, 5.275, -10.442], [-10.764, 2.658, -10.396], [-4.671, 2.644, -10.423], [-7.674, 2.662, -10.397], [-9.217, 5.313, -10.37], [-6.174, 0.015, -10.38], [-3.151, 1.744, -9.813], [-1.599, 4.397, -9.792], [-4.668, 4.436, -9.78], [-0.029, 1.748, -9.77], [-10.748, 4.431, -9.753], [-9.176, 1.785, -9.734], [-7.652, 4.452, -9.727], [-6.161, 1.788, -9.72], [-3.092, 1.754, -7.893], [-1.549, 4.417, -7.888], [-12.317, 1.759, -7.875], [-10.783, 4.43, -7.863], [-4.626, 4.424, -7.87], [-9.236, 1.767, -7.848], [-7.699, 4.428, -7.838], [-6.163, 1.767, -7.834], [-1.558, 0.869, -7.263], [-3.091, 3.53, -7.261], [-12.321, 3.538, -7.251], [-10.778, 0.879, -7.241], [-4.621, 0.871, -7.244], [-9.237, 3.545, -7.232], [-6.155, 3.542, -7.226], [-7.695, 0.878, -7.223], [-12.31, 3.543, -5.35], [-1.544, 0.878, -5.356], [-9.236, 3.547, -5.338], [-10.773, 0.882, -5.344], [-6.155, 3.548, -5.333], [-7.696, 0.884, -5.332], [-3.08, 3.542, -5.355], [-4.616, 0.881, -5.344], [-10.773, 4.434, -4.727], [-12.311, 1.769, -4.73], [-7.694, 4.435, -4.722], [-9.234, 1.772, -4.724], [-4.614, 4.434, -4.727], [-6.153, 1.771, -4.724], [-1.545, 4.432, -4.732], [-3.079, 1.77, -4.731], [-10.765, 4.44, -2.836], [-12.303, 1.776, -2.836], [-7.69, 4.44, -2.836], [-9.227, 1.776, -2.836], [-4.614, 4.44, -2.836], [-6.152, 1.776, -2.836], [-1.538, 4.44, -2.836], [-3.076, 1.776, -2.836], [-9.227, 5.327, -2.205], [-10.765, 2.664, -2.205], [-6.152, 5.327, -2.205], [-7.69, 2.664, -2.205], [-3.076, 5.327, -2.205], [-4.614, 2.664, -2.205], [0.0, 0.0, -2.205], [-1.538, 2.664, -2.205], [-9.227, 5.327, -0.312], [-10.765, 2.664, -0.312], [-6.152, 5.327, -0.312], [-7.69, 2.664, -0.312], [-3.076, 5.327, -0.312], [-4.614, 2.664, -0.312], [0.0, 0.0, -0.312], [-1.538, 2.664, -0.312], [-10.765, 4.44, 0.312], [-12.303, 1.776, 0.312], [-7.69, 4.44, 0.312], [-9.227, 1.776, 0.312], [-4.614, 4.44, 0.312], [-6.152, 1.776, 0.312], [-1.538, 4.44, 0.312], [-3.076, 1.776, 0.312], [-10.765, 4.44, 2.199], [-12.303, 1.776, 2.199], [-7.69, 4.44, 2.199], [-9.227, 1.776, 2.199], [-4.614, 4.44, 2.199], [-6.152, 1.776, 2.199], [-1.538, 4.44, 2.199], [-3.076, 1.776, 2.199], [-12.303, 3.552, 2.83], [-1.538, 0.888, 2.83], [-9.227, 3.552, 2.83], [-10.765, 0.888, 2.83], [-6.152, 3.552, 2.83], [-7.69, 0.888, 2.83], [-3.076, 3.552, 2.83], [-4.614, 0.888, 2.83], [-12.306, 3.56, 4.717], [-1.543, 0.883, 4.711], [-9.216, 3.55, 4.726], [-10.757, 0.9, 4.709], [-6.143, 3.542, 4.749], [-7.675, 0.869, 4.727], [-3.078, 3.556, 4.734], [-4.612, 0.893, 4.74], [-10.76, 4.454, 5.311], [-12.314, 1.775, 5.309], [-7.678, 4.424, 5.376], [-9.199, 1.766, 5.331], [-4.611, 4.451, 5.371], [-6.156, 1.762, 5.379], [-1.543, 4.443, 5.354], [-3.066, 1.779, 5.353], [-0.01, 1.772, 7.172], [-10.76, 4.454, 7.174], [-9.19, 1.754, 7.211], [-3.051, 1.791, 7.244], [-1.537, 4.453, 7.258], [-4.604, 4.459, 7.273], [-6.162, 1.753, 7.295], [-7.68, 4.412, 7.297], [-10.757, 2.652, 7.689], [-4.606, 2.664, 7.843], [-12.287, 0.012, 7.838], [-9.231, 5.311, 7.86], [-1.502, 2.678, 7.879], [-3.061, 0.036, 7.914], [-7.69, 2.643, 7.963], [-6.152, 5.301, 7.964], [-10.763, 2.634, 9.475], [-4.596, 2.68, 9.673], [-12.254, 0.013, 9.742], [-9.273, 5.302, 9.767], [-1.446, 2.71, 9.809], [-3.036, 0.096, 9.849], [-6.156, 5.286, 9.926], [-7.713, 2.639, 9.968], [-10.787, 4.272, 10.263], [-9.393, 1.774, 10.337], [-12.138, 1.788, 10.368], [-4.514, 4.39, 10.4], [-3.054, 1.97, 10.42], [-1.472, 4.514, 10.458], [-6.029, 1.768, 10.54], [-7.801, 4.482, 10.591], [-10.749, 2.516, 12.094], [-3.809, 2.935, 12.386], [-8.144, 4.689, 12.417], [-5.328, 1.926, 12.47], [-3.0, 0.336, 12.734], [-8.11, 2.141, 12.866], [-0.962, 2.942, 12.9], [-10.663, 5.218, 12.909], [-5.816, 4.542, 12.936], [-10.671, 2.558, 13.89], [-8.218, 4.729, 13.988], [-3.385, 3.448, 14.086], [-5.688, 1.573, 14.12], [-0.839, 0.349, 14.171], [-11.937, 1.425, 14.922], [-9.444, 3.621, 14.863], [-2.037, 4.564, 14.961], [-6.976, 0.477, 14.966], [-4.544, 2.558, 15.095], [-4.506, 5.198, 15.9], [-2.069, 1.943, 15.879], [-9.453, 0.968, 15.834], [-6.989, 3.119, 15.907], [-11.882, 4.082, 15.839], [-4.517, 2.547, 16.906], [-2.05, 4.612, 16.868], [-9.445, 3.603, 16.82], [-6.988, 0.441, 16.857], [-11.89, 1.453, 16.845], [-5.759, 1.477, 17.798], [-3.276, 3.58, 17.806], [-10.668, 2.528, 17.762], [-8.205, 4.68, 17.764], [-0.822, 0.375, 17.773], [-5.742, 4.149, 18.757], [-3.276, 0.939, 18.75], [-10.673, 5.173, 18.742], [-8.212, 2.006, 18.741], [-0.819, 3.046, 18.781], [-5.749, 1.482, 19.703], [-3.288, 3.608, 19.708], [-10.652, 2.513, 19.689], [-8.209, 4.664, 19.684], [-0.822, 0.391, 19.691], [-6.972, 0.412, 20.584], [-4.52, 2.55, 20.584], [-11.885, 1.437, 20.608], [-9.423, 3.58, 20.595], [-2.063, 4.66, 20.61]]}}, {"contact_face": "(0001)", "contact_strains_percent": [5.3, 5.3], "area_angstrom2": 73.7, "formula": "C81B42Gd28Si81", "electron_barrier_eV": 1.81, "hole_barrier_eV": 1.32, "interface_energy_J_per_m2": 1.36, "rough_electron_barrier_at_the_opposite_face_eV": 2.25, "k_mesh": [4, 4, 1], "largest_force_eV_per_angstrom": 0.094, "relaxation_settled": true, "thickest_mixed_layer_angstrom": 0.0, "contact_atoms": 70, "contact_atoms_over_3.6_angstrom_from_the_semiconductors": 56, "structure_from_the_learned_potential": {"lattice_angstrom": [[9.227, 0.0, 0.0], [-4.614, 7.991, 0.0], [-0.295, 0.438, 36.844]], "species": ["B", "B", "B", "B", "B", "B", "B", "B", "B", "B", "B", "B", "B", "B", "Gd", "Gd", "Gd", "Gd", "Gd", "Gd", "Gd", "C", "C", "C", "C", "C", "C", "C", "C", "C", "Si", "Si", "Si", "Si", "Si", "Si", "Si", "Si", "Si", "C", "C", "C", "C", "C", "C", "C", "C", "C", "Si", "Si", "Si", "Si", "Si", "Si", "Si", "Si", "Si", "C", "C", "C", "C", "C", "C", "C", "C", "C", "Si", "Si", "Si", "Si", "Si", "Si", "Si", "Si", "Si", "C", "C", "C", "C", "C", "C", "C", "C", "C", "Si", "Si", "Si", "Si", "Si", "Si", "Si", "Si", "Si", "C", "C", "C", "C", "C", "C", "C", "C", "C", "Si", "Si", "Si", "Si", "Si", "Si", "Si", "Si", "Si", "C", "C", "C", "C", "C", "C", "C", "C", "C", "Si", "Si", "Si", "Si", "Si", "Si", "Si", "Si", "Si", "C", "C", "C", "C", "C", "C", "C", "C", "C", "Si", "Si", "Si", "Si", "Si", "Si", "Si", "Si", "Si", "C", "C", "C", "C", "C", "C", "C", "C", "C", "Si", "Si", "Si", "Si", "Si", "Si", "Si", "Si", "Si", "C", "C", "C", "C", "C", "C", "C", "C", "C", "Si", "Si", "Si", "Si", "Si", "Si", "Si", "Si", "Si", "Gd", "Gd", "Gd", "Gd", "Gd", "Gd", "Gd", "B", "B", "B", "B", "B", "B", "B", "B", "B", "B", "B", "B", "B", "B", "Gd", "Gd", "Gd", "Gd", "Gd", "Gd", "Gd", "B", "B", "B", "B", "B", "B", "B", "B", "B", "B", "B", "B", "B", "B", "Gd", "Gd", "Gd", "Gd", "Gd", "Gd", "Gd"], "cartesian_positions_angstrom": [[2.718, 5.039, -14.336], [7.303, 2.352, -14.336], [5.275, 2.762, -14.334], [0.682, 0.088, -14.328], [-3.255, 6.114, -14.326], [1.357, 3.517, -14.317], [7.952, 0.453, -14.315], [2.068, 6.968, -14.314], [2.02, 1.61, -14.31], [4.663, 4.633, -14.306], [-1.256, 5.748, -14.305], [-0.593, 3.905, -14.305], [3.959, 1.244, -14.3], [0.044, 7.319, -14.295], [-1.988, 7.623, -12.565], [5.917, 0.918, -12.524], [0.821, 5.482, -12.515], [0.035, 1.986, -12.5], [6.643, 4.162, -12.462], [4.082, 6.53, -12.432], [3.256, 3.18, -12.409], [3.035, 5.303, -10.492], [4.659, 2.646, -10.465], [7.686, 2.662, -10.458], [1.542, 2.647, -10.456], [-0.0, 0.018, -10.447], [-3.084, 5.383, -10.432], [1.529, 7.954, -10.358], [-0.034, 5.322, -10.335], [3.096, 0.005, -10.306], [4.618, 4.447, -9.845], [3.089, 1.756, -9.787], [1.518, 4.412, -9.786], [3.05, 7.101, -9.782], [-1.536, 4.448, -9.767], [-3.078, 7.126, -9.765], [6.17, 1.774, -9.765], [-0.01, 7.096, -9.759], [-0.001, 1.769, -9.744], [4.609, 4.438, -7.918], [3.083, 7.09, -7.88], [1.539, 4.433, -7.88], [3.081, 1.79, -7.878], [-1.556, 4.433, -7.868], [6.154, 1.771, -7.87], [-0.001, 1.778, -7.863], [-3.082, 7.107, -7.863], [0.002, 7.097, -7.85], [3.08, 3.556, -7.258], [4.617, 6.207, -7.255], [6.139, 3.549, -7.254], [1.537, 6.209, -7.247], [4.612, 0.883, -7.246], [-0.005, 3.558, -7.246], [-1.54, 6.215, -7.242], [1.546, 0.891, -7.245], [7.689, 0.878, -7.246], [1.541, 6.212, -5.347], [4.613, 0.888, -5.346], [3.078, 3.555, -5.354], [4.614, 6.211, -5.352], [7.691, 0.885, -5.348], [6.147, 3.55, -5.352], [-1.54, 6.214, -5.343], [1.541, 0.89, -5.346], [-0.002, 3.552, -5.348], [3.077, 7.1, -4.728], [6.15, 1.774, -4.728], [4.613, 4.439, -4.727], [-3.077, 7.102, -4.728], [0.001, 1.776, -4.728], [-1.542, 4.439, -4.728], [0.001, 7.102, -4.729], [3.077, 1.779, -4.728], [1.539, 4.438, -4.728], [3.076, 7.103, -2.836], [6.152, 1.776, -2.836], [4.614, 4.44, -2.836], [-3.076, 7.103, -2.836], [0.0, 1.776, -2.836], [-1.538, 4.44, -2.836], [0.0, 7.103, -2.836], [3.076, 1.776, -2.836], [1.538, 4.44, -2.836], [0.0, 0.0, -2.205], [7.69, 2.664, -2.205], [6.152, 5.327, -2.205], [-1.538, 7.991, -2.205], [1.538, 2.664, -2.205], [0.0, 5.327, -2.205], [1.538, 7.991, -2.205], [4.614, 2.664, -2.205], [3.076, 5.327, -2.205], [0.0, 0.0, -0.312], [7.69, 2.664, -0.312], [6.152, 5.327, -0.312], [-1.538, 7.991, -0.312], [1.538, 2.664, -0.312], [0.0, 5.327, -0.312], [1.538, 7.991, -0.312], [4.614, 2.664, -0.312], [3.076, 5.327, -0.312], [3.076, 7.103, 0.312], [6.152, 1.776, 0.312], [4.614, 4.44, 0.312], [-3.076, 7.103, 0.312], [0.0, 1.776, 0.312], [-1.538, 4.44, 0.312], [0.0, 7.103, 0.312], [3.076, 1.776, 0.312], [1.538, 4.44, 0.312], [3.076, 7.103, 2.199], [6.152, 1.776, 2.199], [4.614, 4.44, 2.199], [-3.076, 7.103, 2.199], [0.0, 1.776, 2.199], [-1.538, 4.44, 2.199], [0.0, 7.103, 2.199], [3.076, 1.776, 2.199], [1.538, 4.44, 2.199], [1.538, 6.215, 2.83], [4.614, 0.888, 2.83], [3.076, 3.552, 2.83], [4.614, 6.215, 2.83], [7.69, 0.888, 2.83], [6.152, 3.552, 2.83], [-1.538, 6.215, 2.83], [1.538, 0.888, 2.83], [0.0, 3.552, 2.83], [1.532, 6.216, 4.727], [4.617, 0.889, 4.727], [3.076, 3.554, 4.732], [4.613, 6.218, 4.727], [7.69, 0.89, 4.721], [6.156, 3.56, 4.727], [-1.538, 6.217, 4.729], [1.543, 0.883, 4.728], [-0.001, 3.551, 4.728], [3.07, 7.105, 5.342], [6.156, 1.784, 5.342], [4.617, 4.445, 5.353], [-3.074, 7.098, 5.358], [0.004, 1.772, 5.343], [-1.533, 4.446, 5.359], [-0.005, 7.106, 5.358], [3.079, 1.774, 5.352], [1.533, 4.441, 5.352], [3.057, 7.102, 7.223], [6.161, 1.797, 7.225], [0.013, 1.764, 7.226], [3.08, 1.772, 7.242], [4.618, 4.449, 7.243], [1.529, 4.443, 7.243], [-3.075, 7.089, 7.258], [-0.014, 7.113, 7.258], [-1.524, 4.45, 7.261], [4.6, 7.972, 7.846], [6.141, 0.026, 7.847], [-1.51, 2.665, 7.855], [4.617, 2.674, 7.862], [1.545, 2.662, 7.864], [3.068, 5.326, 7.864], [-1.557, 7.997, 7.904], [0.011, 5.345, 7.907], [6.157, 5.312, 7.907], [4.571, 7.924, 9.73], [6.11, 0.07, 9.731], [-1.457, 2.663, 9.745], [4.621, 2.689, 9.752], [1.556, 2.648, 9.755], [3.048, 5.322, 9.754], [-1.6, 7.996, 9.838], [0.029, 5.377, 9.843], [6.171, 5.274, 9.846], [2.975, 7.11, 10.358], [0.051, 1.684, 10.366], [6.204, 1.858, 10.367], [3.107, 1.802, 10.444], [1.544, 4.405, 10.449], [4.57, 4.448, 10.452], [-3.153, 7.046, 10.451], [-0.017, 7.197, 10.448], [-1.456, 4.41, 10.458], [6.284, 4.741, 13.028], [0.412, 5.778, 13.03], [2.437, 0.174, 13.034], [3.046, 3.563, 13.134], [-0.345, 2.514, 13.145], [5.63, 1.173, 13.156], [3.817, 7.01, 13.16], [7.655, 0.898, 14.912], [0.439, 0.56, 14.913], [-1.569, 6.228, 14.912], [6.948, 2.813, 14.915], [1.066, 3.954, 14.916], [1.71, 2.036, 14.916], [1.742, 7.324, 14.916], [4.376, 5.077, 14.917], [2.383, 5.477, 14.916], [5.032, 3.18, 14.917], [3.69, 1.656, 14.919], [-3.501, 6.617, 14.918], [-0.265, 7.702, 14.919], [-0.943, 4.356, 14.921], [0.408, 5.842, 16.828], [3.712, 6.99, 16.827], [5.675, 1.272, 16.829], [3.042, 3.564, 16.831], [2.388, 0.141, 16.828], [-0.259, 2.429, 16.828], [6.335, 4.708, 16.828], [-1.565, 6.227, 18.721], [1.732, 7.371, 18.718], [3.701, 1.662, 18.72], [1.067, 3.947, 18.717], [0.411, 0.524, 18.716], [6.996, 2.8, 18.715], [4.364, 5.085, 18.718], [-0.909, 4.328, 18.72], [2.388, 5.47, 18.715], [-0.252, 7.748, 18.722], [1.723, 2.04, 18.718], [-3.542, 6.607, 18.718], [7.657, 0.901, 18.717], [5.019, 3.182, 18.716], [0.418, 5.853, 20.615], [3.71, 6.988, 20.61], [5.674, 1.285, 20.613], [3.037, 3.567, 20.611], [2.38, 0.132, 20.616], [-0.252, 2.425, 20.613], [6.341, 4.697, 20.612]]}, "structure_relaxed_in_r2scan": {"lattice_angstrom": [[9.227, 0.0, 0.0], [-4.614, 7.991, 0.0], [-0.317, 0.441, 36.99]], "species": ["B", "B", "B", "B", "B", "B", "B", "B", "B", "B", "B", "B", "B", "B", "Gd", "Gd", "Gd", "Gd", "Gd", "Gd", "Gd", "C", "C", "C", "C", "C", "C", "C", "C", "C", "Si", "Si", "Si", "Si", "Si", "Si", "Si", "Si", "Si", "C", "C", "C", "C", "C", "C", "C", "C", "C", "Si", "Si", "Si", "Si", "Si", "Si", "Si", "Si", "Si", "C", "C", "C", "C", "C", "C", "C", "C", "C", "Si", "Si", "Si", "Si", "Si", "Si", "Si", "Si", "Si", "C", "C", "C", "C", "C", "C", "C", "C", "C", "Si", "Si", "Si", "Si", "Si", "Si", "Si", "Si", "Si", "C", "C", "C", "C", "C", "C", "C", "C", "C", "Si", "Si", "Si", "Si", "Si", "Si", "Si", "Si", "Si", "C", "C", "C", "C", "C", "C", "C", "C", "C", "Si", "Si", "Si", "Si", "Si", "Si", "Si", "Si", "Si", "C", "C", "C", "C", "C", "C", "C", "C", "C", "Si", "Si", "Si", "Si", "Si", "Si", "Si", "Si", "Si", "C", "C", "C", "C", "C", "C", "C", "C", "C", "Si", "Si", "Si", "Si", "Si", "Si", "Si", "Si", "Si", "C", "C", "C", "C", "C", "C", "C", "C", "C", "Si", "Si", "Si", "Si", "Si", "Si", "Si", "Si", "Si", "Gd", "Gd", "Gd", "Gd", "Gd", "Gd", "Gd", "B", "B", "B", "B", "B", "B", "B", "B", "B", "B", "B", "B", "B", "B", "Gd", "Gd", "Gd", "Gd", "Gd", "Gd", "Gd", "B", "B", "B", "B", "B", "B", "B", "B", "B", "B", "B", "B", "B", "B", "Gd", "Gd", "Gd", "Gd", "Gd", "Gd", "Gd"], "cartesian_positions_angstrom": [[2.763, 5.065, -14.374], [7.352, 2.317, -14.363], [5.224, 2.79, -14.375], [0.701, 0.098, -14.36], [-3.228, 6.072, -14.37], [1.365, 3.518, -14.366], [7.967, 0.434, -14.352], [2.146, 6.974, -14.366], [2.052, 1.649, -14.342], [4.691, 4.622, -14.341], [-1.234, 5.701, -14.344], [-0.544, 3.912, -14.329], [3.953, 1.333, -14.332], [0.084, 7.31, -14.312], [-1.929, 7.621, -12.607], [5.907, 0.931, -12.543], [0.854, 5.516, -12.521], [0.054, 1.949, -12.487], [6.692, 4.141, -12.456], [4.151, 6.515, -12.397], [3.238, 3.22, -12.357], [3.029, 5.292, -10.497], [4.677, 2.644, -10.465], [7.685, 2.658, -10.461], [1.539, 2.654, -10.445], [0.002, 0.033, -10.448], [-3.106, 5.396, -10.438], [1.53, 7.94, -10.361], [-0.049, 5.319, -10.336], [3.09, 0.008, -10.309], [4.618, 4.444, -9.832], [3.088, 1.749, -9.782], [1.507, 4.414, -9.775], [3.048, 7.103, -9.78], [-1.544, 4.451, -9.76], [-3.078, 7.137, -9.759], [6.177, 1.764, -9.758], [-0.016, 7.094, -9.754], [-0.002, 1.777, -9.733], [4.604, 4.438, -7.906], [3.086, 7.088, -7.88], [1.532, 4.439, -7.874], [3.082, 1.794, -7.875], [-1.567, 4.435, -7.867], [6.153, 1.766, -7.868], [-0.004, 1.782, -7.86], [-3.085, 7.11, -7.86], [-0.002, 7.098, -7.846], [3.073, 3.558, -7.252], [4.616, 6.209, -7.251], [6.135, 3.546, -7.25], [1.533, 6.213, -7.246], [4.61, 0.882, -7.245], [-0.011, 3.561, -7.245], [-1.545, 6.219, -7.242], [1.545, 0.893, -7.244], [7.688, 0.877, -7.245], [1.54, 6.214, -5.346], [4.611, 0.889, -5.346], [3.075, 3.555, -5.351], [4.613, 6.21, -5.35], [7.69, 0.883, -5.349], [6.144, 3.549, -5.35], [-1.542, 6.213, -5.344], [1.539, 0.891, -5.347], [-0.005, 3.554, -5.348], [3.077, 7.099, -4.726], [6.148, 1.774, -4.728], [4.61, 4.439, -4.726], [-3.078, 7.102, -4.728], [-0.001, 1.776, -4.728], [-1.544, 4.439, -4.727], [-0.001, 7.102, -4.729], [3.076, 1.779, -4.727], [1.537, 4.44, -4.727], [3.076, 7.103, -2.836], [6.152, 1.776, -2.836], [4.614, 4.44, -2.836], [-3.076, 7.103, -2.836], [0.0, 1.776, -2.836], [-1.538, 4.44, -2.836], [0.0, 7.103, -2.836], [3.076, 1.776, -2.836], [1.538, 4.44, -2.836], [0.0, 0.0, -2.205], [7.69, 2.664, -2.205], [6.152, 5.327, -2.205], [-1.538, 7.991, -2.205], [1.538, 2.664, -2.205], [0.0, 5.327, -2.205], [1.538, 7.991, -2.205], [4.614, 2.664, -2.205], [3.076, 5.327, -2.205], [0.0, 0.0, -0.312], [7.69, 2.664, -0.312], [6.152, 5.327, -0.312], [-1.538, 7.991, -0.312], [1.538, 2.664, -0.312], [0.0, 5.327, -0.312], [1.538, 7.991, -0.312], [4.614, 2.664, -0.312], [3.076, 5.327, -0.312], [3.076, 7.103, 0.312], [6.152, 1.776, 0.312], [4.614, 4.44, 0.312], [-3.076, 7.103, 0.312], [0.0, 1.776, 0.312], [-1.538, 4.44, 0.312], [0.0, 7.103, 0.312], [3.076, 1.776, 0.312], [1.538, 4.44, 0.312], [3.076, 7.103, 2.199], [6.152, 1.776, 2.199], [4.614, 4.44, 2.199], [-3.076, 7.103, 2.199], [0.0, 1.776, 2.199], [-1.538, 4.44, 2.199], [0.0, 7.103, 2.199], [3.076, 1.776, 2.199], [1.538, 4.44, 2.199], [1.538, 6.215, 2.83], [4.614, 0.888, 2.83], [3.076, 3.552, 2.83], [4.614, 6.215, 2.83], [7.69, 0.888, 2.83], [6.152, 3.552, 2.83], [-1.538, 6.215, 2.83], [1.538, 0.888, 2.83], [0.0, 3.552, 2.83], [1.527, 6.214, 4.724], [4.617, 0.89, 4.725], [3.075, 3.551, 4.729], [4.609, 6.216, 4.725], [7.69, 0.887, 4.72], [6.156, 3.559, 4.724], [-1.539, 6.214, 4.727], [1.542, 0.879, 4.725], [-0.001, 3.546, 4.726], [3.064, 7.102, 5.34], [6.157, 1.785, 5.34], [4.616, 4.442, 5.348], [-3.078, 7.093, 5.355], [0.005, 1.765, 5.342], [-1.531, 4.443, 5.355], [-0.009, 7.108, 5.353], [3.077, 1.771, 5.347], [1.532, 4.439, 5.347], [3.045, 7.098, 7.224], [6.166, 1.8, 7.223], [0.014, 1.749, 7.228], [3.079, 1.768, 7.235], [4.616, 4.444, 7.236], [1.527, 4.437, 7.235], [-3.084, 7.078, 7.256], [-0.022, 7.119, 7.252], [-1.517, 4.446, 7.256], [4.59, 7.952, 7.853], [6.128, 0.033, 7.846], [-1.497, 2.664, 7.854], [4.614, 2.67, 7.854], [1.546, 2.657, 7.856], [3.065, 5.318, 7.854], [-1.572, 7.994, 7.895], [0.016, 5.353, 7.894], [6.161, 5.297, 7.898], [4.553, 7.89, 9.74], [6.091, 0.089, 9.724], [-1.427, 2.666, 9.741], [4.627, 2.684, 9.736], [1.556, 2.639, 9.742], [3.042, 5.312, 9.738], [-1.624, 7.995, 9.825], [0.036, 5.397, 9.826], [6.182, 5.255, 9.831], [2.923, 7.096, 10.368], [0.069, 1.648, 10.374], [6.229, 1.885, 10.376], [3.109, 1.801, 10.438], [1.534, 4.401, 10.433], [4.573, 4.442, 10.437], [-3.16, 7.016, 10.446], [-0.04, 7.22, 10.439], [-1.43, 4.416, 10.445], [6.272, 4.782, 12.949], [0.409, 5.752, 12.953], [2.484, 0.181, 12.955], [3.058, 3.567, 13.046], [-0.371, 2.53, 13.077], [5.64, 1.159, 13.103], [3.86, 7.051, 13.084], [7.66, 0.903, 14.872], [0.485, 0.572, 14.913], [-1.556, 6.236, 14.885], [6.933, 2.858, 14.912], [1.082, 3.924, 14.912], [1.702, 2.048, 14.892], [1.745, 7.294, 14.912], [4.355, 5.087, 14.914], [2.401, 5.5, 14.894], [5.036, 3.194, 14.904], [3.703, 1.688, 14.912], [-3.473, 6.66, 14.923], [-0.248, 7.672, 14.927], [-0.978, 4.366, 14.921], [0.414, 5.837, 16.846], [3.73, 7.003, 16.841], [5.675, 1.276, 16.847], [3.047, 3.575, 16.852], [2.408, 0.148, 16.846], [-0.264, 2.442, 16.848], [6.332, 4.718, 16.844], [-1.558, 6.224, 18.786], [1.75, 7.373, 18.771], [3.698, 1.662, 18.765], [1.065, 3.951, 18.768], [0.421, 0.527, 18.779], [6.997, 2.801, 18.773], [4.374, 5.088, 18.77], [-0.906, 4.344, 18.778], [2.394, 5.492, 18.767], [-0.256, 7.754, 18.778], [1.726, 2.044, 18.78], [-3.534, 6.61, 18.774], [7.656, 0.903, 18.764], [5.018, 3.196, 18.767], [0.426, 5.86, 20.69], [3.728, 6.991, 20.682], [5.677, 1.299, 20.686], [3.029, 3.585, 20.674], [2.382, 0.139, 20.697], [-0.246, 2.428, 20.678], [6.348, 4.686, 20.686]]}}, {"contact_face": "(10-10)", "contact_strains_percent": [5.6, -5.0], "area_angstrom2": 65.5, "formula": "C73B46Gd25Si72", "electron_barrier_eV": 1.16, "hole_barrier_eV": 1.97, "interface_energy_J_per_m2": 1.67, "rough_electron_barrier_at_the_opposite_face_eV": 2.31, "k_mesh": [4, 4, 1], "largest_force_eV_per_angstrom": 0.119, "relaxation_settled": true, "thickest_mixed_layer_angstrom": 0.3, "contact_atoms": 71, "contact_atoms_over_3.6_angstrom_from_the_semiconductors": 51, "structure_from_the_learned_potential": {"lattice_angstrom": [[-1.538, 7.991, 0.0], [-7.689, -2.664, 0.0], [2.148, 1.229, 37.143]], "species": ["B", "B", "B", "B", "B", "B", "B", "B", "B", "B", "B", "Gd", "Gd", "Gd", "Gd", "Gd", "B", "C", "C", "C", "C", "C", "C", "C", "C", "Si", "Si", "Si", "Si", "Si", "Si", "Si", "Si", "C", "C", "C", "C", "C", "C", "C", "C", "Si", "Si", "Si", "Si", "Si", "Si", "Si", "Si", "C", "C", "C", "C", "C", "C", "C", "C", "Si", "Si", "Si", "Si", "Si", "Si", "Si", "Si", "C", "C", "C", "C", "C", "C", "C", "C", "Si", "Si", "Si", "Si", "Si", "Si", "Si", "Si", "C", "C", "C", "C", "C", "C", "C", "C", "Si", "Si", "Si", "Si", "Si", "Si", "Si", "Si", "C", "C", "C", "C", "C", "C", "C", "C", "Si", "Si", "Si", "Si", "Si", "Si", "Si", "Si", "C", "C", "C", "C", "C", "C", "C", "C", "Si", "Si", "Si", "Si", "Si", "Si", "Si", "Si", "C", "C", "C", "C", "C", "C", "C", "C", "Si", "Si", "Si", "Si", "Si", "Si", "Si", "Si", "C", "C", "C", "C", "C", "C", "C", "C", "Si", "Si", "Si", "Si", "Si", "Si", "Si", "Si", "B", "B", "B", "C", "B", "Gd", "Gd", "Gd", "Gd", "Gd", "B", "B", "B", "B", "B", "B", "B", "B", "B", "B", "Gd", "Gd", "Gd", "Gd", "Gd", "B", "B", "B", "B", "B", "B", "B", "B", "B", "B", "Gd", "Gd", "Gd", "Gd", "Gd", "B", "B", "B", "B", "B", "B", "B", "B", "B", "B", "Gd", "Gd", "Gd", "Gd", "Gd"], "cartesian_positions_angstrom": [[-2.804, 5.178, -14.736], [-3.603, 0.346, -14.722], [-0.807, 2.741, -14.716], [-7.921, 5.44, -14.694], [-5.756, 2.897, -14.636], [-7.491, -1.144, -13.926], [-4.712, 1.727, -13.907], [-1.845, 4.054, -13.875], [-6.841, 4.157, -13.83], [-2.946, -0.682, -13.461], [-4.354, 0.402, -13.087], [-1.958, 1.67, -12.509], [-6.99, 1.358, -12.493], [-4.511, 4.151, -12.455], [-1.816, 6.313, -12.361], [-5.784, -1.777, -12.222], [-3.377, -0.336, -11.939], [-9.201, 5.318, -10.483], [-7.721, 2.625, -10.452], [-3.091, 5.327, -10.447], [-3.079, 0.001, -10.445], [-6.158, 0.004, -10.402], [-4.629, 2.721, -10.391], [-1.543, 2.64, -10.369], [-6.114, 5.322, -10.345], [-1.556, 4.403, -9.828], [-7.661, 4.384, -9.816], [-7.697, -0.893, -9.805], [-6.139, 1.793, -9.781], [-3.065, 7.097, -9.794], [-3.118, 1.827, -9.778], [-4.627, -0.877, -9.735], [-4.606, 4.47, -9.694], [-7.692, 4.429, -7.892], [-1.546, 4.436, -7.893], [-3.075, 7.106, -7.895], [-7.687, -0.902, -7.886], [-6.158, 1.779, -7.872], [-3.086, 1.766, -7.876], [-4.614, -0.881, -7.853], [-4.605, 4.447, -7.82], [-7.698, 0.881, -7.266], [-1.537, 6.206, -7.265], [-1.536, 0.888, -7.26], [-6.158, -1.788, -7.256], [-6.158, 3.551, -7.242], [-3.065, 3.546, -7.24], [-4.622, 0.894, -7.239], [-4.609, 6.226, -7.232], [-1.538, 0.886, -5.354], [-3.072, 3.547, -5.342], [-6.151, -1.779, -5.352], [-7.69, 0.886, -5.357], [-1.539, 6.214, -5.357], [-4.61, 6.221, -5.34], [-4.616, 0.89, -5.343], [-6.154, 3.552, -5.344], [-7.69, -0.889, -4.733], [-1.536, 4.438, -4.73], [-4.616, -0.888, -4.727], [-6.156, 1.775, -4.728], [-7.692, 4.438, -4.729], [-3.072, 7.104, -4.727], [-3.074, 1.773, -4.726], [-4.612, 4.438, -4.728], [-7.69, -0.888, -2.836], [-1.538, 4.44, -2.836], [-4.614, -0.888, -2.836], [-6.152, 1.776, -2.836], [-7.69, 4.44, -2.836], [-3.076, 7.103, -2.836], [-3.076, 1.776, -2.836], [-4.614, 4.44, -2.836], [-6.152, 0.0, -2.205], [-7.69, 2.664, -2.205], [-3.076, 0.0, -2.205], [-4.614, 2.664, -2.205], [-6.152, 5.327, -2.205], [0.0, 0.0, -2.205], [-1.538, 2.664, -2.205], [-3.076, 5.327, -2.205], [-6.152, 0.0, -0.312], [-7.69, 2.664, -0.312], [-3.076, 0.0, -0.312], [-4.614, 2.664, -0.312], [-6.152, 5.327, -0.312], [0.0, 0.0, -0.312], [-1.538, 2.664, -0.312], [-3.076, 5.327, -0.312], [-7.69, -0.888, 0.312], [-1.538, 4.44, 0.312], [-4.614, -0.888, 0.312], [-6.152, 1.776, 0.312], [-7.69, 4.44, 0.312], [-3.076, 7.103, 0.312], [-3.076, 1.776, 0.312], [-4.614, 4.44, 0.312], [-7.69, -0.888, 2.199], [-1.538, 4.44, 2.199], [-4.614, -0.888, 2.199], [-6.152, 1.776, 2.199], [-7.69, 4.44, 2.199], [-3.076, 7.103, 2.199], [-3.076, 1.776, 2.199], [-4.614, 4.44, 2.199], [-1.538, 0.888, 2.83], [-3.076, 3.552, 2.83], [-6.152, -1.776, 2.83], [-7.69, 0.888, 2.83], [-1.538, 6.215, 2.83], [-4.614, 6.215, 2.83], [-4.614, 0.888, 2.83], [-6.152, 3.552, 2.83], [-1.548, 0.89, 4.736], [-3.087, 3.547, 4.736], [-6.145, -1.766, 4.717], [-7.686, 0.897, 4.724], [-1.541, 6.223, 4.726], [-4.616, 6.208, 4.742], [-4.605, 0.879, 4.726], [-6.138, 3.554, 4.724], [-7.69, -0.884, 5.325], [-1.552, 4.44, 5.329], [-4.61, -0.89, 5.367], [-6.129, 1.777, 5.336], [-7.676, 4.45, 5.317], [-3.086, 7.102, 5.358], [-3.089, 1.774, 5.374], [-4.613, 4.438, 5.388], [-7.661, 4.451, 7.185], [-7.691, -0.891, 7.198], [-1.556, 4.434, 7.206], [-6.114, 1.779, 7.219], [-3.088, 7.101, 7.262], [-4.615, -0.883, 7.279], [-3.101, 1.776, 7.295], [-4.614, 4.449, 7.329], [-7.679, 2.656, 7.727], [-9.204, 5.315, 7.788], [-1.534, 2.654, 7.834], [-6.175, 0.011, 7.85], [-3.057, 5.335, 7.92], [-6.166, 5.345, 7.928], [-3.084, 0.002, 7.932], [-4.623, 2.681, 7.977], [-7.67, 2.62, 9.53], [-9.156, 5.268, 9.64], [-1.51, 2.625, 9.712], [-6.233, 0.031, 9.73], [-3.091, 0.026, 9.883], [-6.198, 5.375, 9.885], [-3.017, 5.354, 9.899], [-4.64, 2.736, 10.0], [-1.403, 4.395, 10.304], [-7.689, 4.262, 10.317], [-7.71, -1.021, 10.35], [-2.986, 7.225, 10.409], [-6.262, 1.792, 10.447], [-4.737, -0.763, 10.486], [-3.023, 1.841, 10.515], [-4.624, 4.627, 10.603], [-7.385, 2.921, 12.134], [-0.84, 0.767, 12.27], [-5.264, -0.01, 12.335], [-4.675, 5.1, 12.407], [-2.304, 2.007, 12.444], [-4.842, 2.631, 12.848], [-2.253, 5.443, 12.841], [-2.966, -0.362, 12.856], [-7.128, 5.445, 12.887], [-7.668, 0.376, 12.923], [-7.457, 2.859, 13.889], [-0.446, 0.199, 13.969], [-4.615, 5.159, 13.97], [-5.283, 0.016, 13.992], [-2.433, 2.603, 14.032], [-8.51, 4.117, 14.842], [-3.571, 3.957, 14.927], [-6.314, 1.37, 14.941], [-4.212, -1.35, 14.981], [-1.397, 1.394, 15.006], [-6.049, 4.009, 15.84], [-6.665, -1.289, 15.848], [-3.265, 6.698, 15.827], [-1.117, 4.06, 15.827], [-3.864, 1.334, 15.837], [-3.563, 4.006, 16.791], [-4.188, -1.336, 16.801], [-8.511, 4.058, 16.776], [-6.338, 1.383, 16.777], [-1.421, 1.371, 16.84], [-4.653, 5.362, 17.76], [-5.262, 0.025, 17.764], [-0.35, 0.036, 17.786], [-7.417, 2.706, 17.742], [-2.498, 2.697, 17.776], [-7.113, 5.361, 18.715], [-7.723, 0.03, 18.702], [-2.81, 0.026, 18.725], [-2.198, 5.376, 18.694], [-4.952, 2.693, 18.698], [-4.643, 5.364, 19.652], [-5.273, 0.029, 19.648], [-0.344, 0.019, 19.676], [-7.409, 2.68, 19.603], [-2.504, 2.721, 19.639], [-4.203, -1.308, 20.611], [-6.321, 1.346, 20.564], [-1.446, 1.42, 20.623], [-8.494, 4.002, 20.63], [-3.588, 4.084, 20.58], [-6.691, -1.379, 21.637], [-1.108, 4.062, 21.507], [-3.884, 1.359, 21.603], [-3.248, 6.763, 21.682], [-6.01, 4.009, 21.565]]}, "structure_relaxed_in_r2scan": {"lattice_angstrom": [[-1.538, 7.991, 0.0], [-7.689, -2.664, 0.0], [2.039, 1.21, 37.272]], "species": ["B", "B", "B", "B", "B", "B", "B", "B", "B", "B", "B", "Gd", "Gd", "Gd", "Gd", "Gd", "B", "C", "C", "C", "C", "C", "C", "C", "C", "Si", "Si", "Si", "Si", "Si", "Si", "Si", "Si", "C", "C", "C", "C", "C", "C", "C", "C", "Si", "Si", "Si", "Si", "Si", "Si", "Si", "Si", "C", "C", "C", "C", "C", "C", "C", "C", "Si", "Si", "Si", "Si", "Si", "Si", "Si", "Si", "C", "C", "C", "C", "C", "C", "C", "C", "Si", "Si", "Si", "Si", "Si", "Si", "Si", "Si", "C", "C", "C", "C", "C", "C", "C", "C", "Si", "Si", "Si", "Si", "Si", "Si", "Si", "Si", "C", "C", "C", "C", "C", "C", "C", "C", "Si", "Si", "Si", "Si", "Si", "Si", "Si", "Si", "C", "C", "C", "C", "C", "C", "C", "C", "Si", "Si", "Si", "Si", "Si", "Si", "Si", "Si", "C", "C", "C", "C", "C", "C", "C", "C", "Si", "Si", "Si", "Si", "Si", "Si", "Si", "Si", "C", "C", "C", "C", "C", "C", "C", "C", "Si", "Si", "Si", "Si", "Si", "Si", "Si", "Si", "B", "B", "B", "C", "B", "Gd", "Gd", "Gd", "Gd", "Gd", "B", "B", "B", "B", "B", "B", "B", "B", "B", "B", "Gd", "Gd", "Gd", "Gd", "Gd", "B", "B", "B", "B", "B", "B", "B", "B", "B", "B", "Gd", "Gd", "Gd", "Gd", "Gd", "B", "B", "B", "B", "B", "B", "B", "B", "B", "B", "Gd", "Gd", "Gd", "Gd", "Gd"], "cartesian_positions_angstrom": [[-2.695, 5.189, -14.844], [-3.505, 0.386, -14.746], [-0.711, 2.743, -14.798], [-7.807, 5.461, -14.777], [-5.651, 2.908, -14.722], [-7.42, -1.166, -14.037], [-4.598, 1.737, -13.93], [-1.767, 4.059, -13.988], [-6.726, 4.214, -13.943], [-2.847, -0.614, -13.484], [-4.336, 0.31, -13.165], [-1.945, 1.721, -12.565], [-6.904, 1.392, -12.476], [-4.525, 4.142, -12.437], [-1.921, 6.295, -12.364], [-5.86, -1.842, -12.202], [-3.315, -0.382, -11.955], [-9.221, 5.318, -10.476], [-7.73, 2.644, -10.445], [-3.11, 5.319, -10.435], [-3.094, -0.011, -10.453], [-6.166, 0.003, -10.4], [-4.652, 2.707, -10.394], [-1.551, 2.654, -10.367], [-6.123, 5.323, -10.339], [-1.562, 4.412, -9.816], [-7.681, 4.389, -9.794], [-7.713, -0.885, -9.8], [-6.156, 1.794, -9.756], [-3.081, 7.099, -9.786], [-3.125, 1.825, -9.79], [-4.634, -0.872, -9.738], [-4.623, 4.462, -9.681], [-7.701, 4.433, -7.879], [-1.553, 4.437, -7.883], [-3.084, 7.105, -7.888], [-7.696, -0.901, -7.879], [-6.169, 1.778, -7.861], [-3.092, 1.762, -7.884], [-4.621, -0.881, -7.853], [-4.614, 4.441, -7.818], [-7.708, 0.88, -7.259], [-1.546, 6.206, -7.257], [-1.544, 0.888, -7.259], [-6.166, -1.782, -7.252], [-6.167, 3.551, -7.236], [-3.072, 3.543, -7.242], [-4.628, 0.893, -7.239], [-4.618, 6.223, -7.233], [-1.543, 0.886, -5.352], [-3.077, 3.545, -5.342], [-6.155, -1.779, -5.348], [-7.695, 0.885, -5.35], [-1.545, 6.214, -5.35], [-4.615, 6.219, -5.339], [-4.62, 0.889, -5.341], [-6.16, 3.55, -5.34], [-7.694, -0.89, -4.733], [-1.541, 4.437, -4.731], [-4.619, -0.888, -4.728], [-6.159, 1.774, -4.728], [-7.697, 4.439, -4.729], [-3.078, 7.105, -4.728], [-3.078, 1.773, -4.728], [-4.617, 4.437, -4.73], [-7.69, -0.888, -2.836], [-1.538, 4.44, -2.836], [-4.614, -0.888, -2.836], [-6.152, 1.776, -2.836], [-7.69, 4.44, -2.836], [-3.076, 7.103, -2.836], [-3.076, 1.776, -2.836], [-4.614, 4.44, -2.836], [-6.152, 0.0, -2.205], [-7.69, 2.664, -2.205], [-3.076, 0.0, -2.205], [-4.614, 2.664, -2.205], [-6.152, 5.327, -2.205], [0.0, 0.0, -2.205], [-1.538, 2.664, -2.205], [-3.076, 5.327, -2.205], [-6.152, 0.0, -0.312], [-7.69, 2.664, -0.312], [-3.076, 0.0, -0.312], [-4.614, 2.664, -0.312], [-6.152, 5.327, -0.312], [0.0, 0.0, -0.312], [-1.538, 2.664, -0.312], [-3.076, 5.327, -0.312], [-7.69, -0.888, 0.312], [-1.538, 4.44, 0.312], [-4.614, -0.888, 0.312], [-6.152, 1.776, 0.312], [-7.69, 4.44, 0.312], [-3.076, 7.103, 0.312], [-3.076, 1.776, 0.312], [-4.614, 4.44, 0.312], [-7.69, -0.888, 2.199], [-1.538, 4.44, 2.199], [-4.614, -0.888, 2.199], [-6.152, 1.776, 2.199], [-7.69, 4.44, 2.199], [-3.076, 7.103, 2.199], [-3.076, 1.776, 2.199], [-4.614, 4.44, 2.199], [-1.538, 0.888, 2.83], [-3.076, 3.552, 2.83], [-6.152, -1.776, 2.83], [-7.69, 0.888, 2.83], [-1.538, 6.215, 2.83], [-4.614, 6.215, 2.83], [-4.614, 0.888, 2.83], [-6.152, 3.552, 2.83], [-1.547, 0.888, 4.736], [-3.086, 3.547, 4.737], [-6.142, -1.767, 4.715], [-7.685, 0.896, 4.723], [-1.54, 6.222, 4.727], [-4.616, 6.208, 4.742], [-4.603, 0.878, 4.725], [-6.137, 3.553, 4.723], [-7.687, -0.885, 5.32], [-1.55, 4.44, 5.328], [-4.608, -0.889, 5.366], [-6.127, 1.775, 5.332], [-7.672, 4.449, 5.313], [-3.086, 7.099, 5.356], [-3.088, 1.774, 5.372], [-4.612, 4.439, 5.385], [-7.657, 4.448, 7.177], [-7.682, -0.893, 7.188], [-1.552, 4.432, 7.204], [-6.115, 1.777, 7.211], [-3.087, 7.098, 7.261], [-4.611, -0.881, 7.282], [-3.095, 1.779, 7.292], [-4.612, 4.451, 7.329], [-7.675, 2.655, 7.725], [-9.2, 5.31, 7.772], [-1.521, 2.65, 7.828], [-6.172, 0.013, 7.85], [-3.05, 5.331, 7.926], [-6.167, 5.347, 7.933], [-3.079, 0.008, 7.937], [-4.626, 2.682, 7.973], [-7.663, 2.618, 9.521], [-9.145, 5.259, 9.612], [-1.484, 2.619, 9.698], [-6.218, 0.033, 9.734], [-3.07, 0.045, 9.894], [-6.194, 5.386, 9.893], [-3.005, 5.354, 9.906], [-4.637, 2.744, 9.979], [-1.379, 4.383, 10.318], [-7.694, 4.254, 10.314], [-7.676, -1.038, 10.327], [-2.962, 7.213, 10.402], [-6.263, 1.797, 10.454], [-4.714, -0.746, 10.5], [-3.018, 1.882, 10.499], [-4.62, 4.627, 10.606], [-7.417, 2.87, 12.114], [-0.618, 0.549, 12.188], [-5.214, 0.016, 12.354], [-4.665, 5.12, 12.421], [-2.429, 2.282, 12.399], [-4.93, 2.635, 12.869], [-2.273, 5.387, 12.816], [-2.872, -0.215, 12.887], [-7.115, 5.442, 12.864], [-7.701, 0.268, 12.94], [-7.486, 2.838, 13.893], [-0.402, 0.18, 13.937], [-4.623, 5.18, 13.969], [-5.272, -0.008, 14.028], [-2.496, 2.61, 14.03], [-8.515, 4.076, 14.853], [-3.588, 3.979, 14.94], [-6.322, 1.328, 14.95], [-4.241, -1.333, 14.976], [-1.423, 1.382, 14.962], [-6.054, 4.011, 15.88], [-6.677, -1.297, 15.874], [-3.291, 6.7, 15.84], [-1.121, 4.042, 15.826], [-3.88, 1.337, 15.897], [-3.579, 3.996, 16.821], [-4.197, -1.324, 16.842], [-8.52, 4.038, 16.8], [-6.358, 1.362, 16.824], [-1.437, 1.355, 16.866], [-4.663, 5.364, 17.804], [-5.277, 0.027, 17.805], [-0.372, 0.028, 17.812], [-7.442, 2.689, 17.762], [-2.504, 2.678, 17.807], [-7.12, 5.358, 18.778], [-7.737, 0.028, 18.764], [-2.826, -0.003, 18.782], [-2.21, 5.367, 18.746], [-4.972, 2.693, 18.749], [-4.644, 5.361, 19.71], [-5.292, 0.026, 19.692], [-0.362, 0.005, 19.705], [-7.431, 2.681, 19.646], [-2.516, 2.699, 19.68], [-4.203, -1.314, 20.682], [-6.337, 1.341, 20.602], [-1.469, 1.417, 20.672], [-8.499, 3.97, 20.645], [-3.61, 4.062, 20.643], [-6.72, -1.409, 21.69], [-1.127, 4.035, 21.562], [-3.901, 1.378, 21.678], [-3.215, 6.822, 21.792], [-6.018, 4.008, 21.635]]}}], "notes_on_the_results": {"notes": ["the search could add or remove atoms at the chemical potentials given, as if from a reservoir, and the interface energy includes what that gained; had the two crystals been their only source, with pure elements left over, the same cells would give 1.96 J/m², or less if those elements reacted in turn"]}, "run_times": ["structure search with the learned potential PET-MAD, 6 runs (173 to 252 atoms): 630 to 1,312 s each on 16 vCPUs (AMD EPYC, Intel Xeon).", "r²SCAN relaxation in our DFT code, 3 runs (214 to 232 atoms): 623 to 856 s each on 16 vCPUs (Intel Xeon).", "r²SCAN single point in our DFT code, 3 runs (214 to 232 atoms): 576 to 1,187 s each on 16 vCPUs (AMD EPYC, Intel Xeon)."]}